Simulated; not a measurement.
{"formula": "Cu2CdSnSeS3", "space_group": "I-42m", "property": "random alloy", "of": {"alloy": "Cu2CdSn(Se1-xSx)4", "x": 0.75}, "method": {"name": "r²SCAN on a special quasirandom cell of 96 atoms, at 0 K and without the entropy of mixing; the gap is HSE06's without spin–orbit coupling, self-consistent on one k-point, plus what a dense mesh adds in the end members, and with degenerate band edges averaged", "program": "The DFT code, and icet 4.0 for the arrangement", "known_error": "In our tests on 80 compounds of Cu or Ag, HSE06 missed the measured gap by 0.35 eV on average, and was usually too narrow; in 15 alloys, mostly of tetrahedral semiconductors, its bowing was 0.2 eV off on average."}, "notes": ["The gap with spin–orbit coupling is HSE06's, less the 0.03 eV that the coupling takes from the end members' gaps in r²SCAN, in proportion.", "The distances are means over each shared site's 4 nearest atoms.", "The formation energy is relative to fcc Cu, hcp Cd, grey Sn, trigonal Se and orthorhombic S₈."], "values": {"band_gap_eV": 0.95, "band_gap_with_spin_orbit_eV": 0.92, "gap_type": "direct", "valence_top_at": "Γ", "conduction_bottom_at": "Γ", "bowing_at_this_x_eV": 0.02, "end_members_gaps_in_this_structure_eV": {"Cu2CdSnSe4": 0.61, "Cu2CdSnS4": 1.07}, "mixing_energy_meV_per_atom": 3.5, "interaction_parameter_eV_per_shared_site": 0.037, "formation_energy_eV_per_atom": -0.505, "density_g_per_cm3": 5.04, "volume_Å3_per_atom": 21.99, "volume_above_vegards_law_percent": -0.1, "mean_nearest_neighbour_distances_Å": {"Cu–Se": 2.45, "Cu–S": 2.31, "Cd–Se": 2.64, "Cd–S": 2.55, "Sn–Se": 2.55, "Sn–S": 2.45}}, "structure": {"cell": {"a": 5.646, "c": 11.034}, "sites": [["Cu", "4d", 0, 0.5, 0.25], ["Cd", "2a", 0, 0, 0], ["Sn", "2b", 0, 0, 0.5], [{"Se": 0.25, "S": 0.75}, "8i", 0.2422, 0.2422, 0.3601]], "relaxed_in": "r²SCAN", "starting_structure": "one between the relaxed Cu2CdSnSe4 and Cu2CdSnS4, both begun in the structure of Cu2CdSnSe4, which is a measured one from the Crystallography Open Database"}, "ground_state": {"method": "r²SCAN", "program": "dft", "energy_above_hull_meV_per_atom": 18}, "notes_on_the_results": {"notes": ["Among measured and predicted phases the hull is of Cu3SnS4 (I-42m), CdSe (P6_3mc), CdS (P6_3mc) and SnSe (Pnma), and lies 15 meV per atom below the end members in this structure, from which the mixing energy is taken.", "The structure is the supercell's average, in Cu2CdSnSe4's symmetry, and the atoms lie up to 0.23 Å from its sites. A learned potential took the relaxation's first steps, and DFT finished it."]}, "run_times": {"this_property": ["r²SCAN single point, 5 runs (8 atoms): from 11 s (200 k-points, light settings) to 22 s (432 k-points) on 4 vCPUs (Intel Xeon), summing to 90 s.", "r²SCAN relaxation (8 atoms, 200 k-points, 4 steps): 31 s on 4 vCPUs (Intel Xeon).", "r²SCAN single point with band energies, 6 runs: from 15 s (8 atoms, 12 k-points, bands at 3 k-points) to 9.3 min (96 atoms, 1 k-point, bands at 5 k-points) on 4 vCPUs (Intel Xeon), summing to 11 min.", "r²SCAN single point with band energies (8 atoms, 245 k-points, bands at 336 k-points): 26 s on 16 vCPUs (Intel Xeon).", "r²SCAN single point with density of states (8 atoms, 5×5×5 k-mesh, 10×10×10 k-mesh for the density of states): 40 s on 4 vCPUs (Intel Xeon).", "r²SCAN+SOC single point with density of states (8 atoms, 5×5×5 k-mesh, 10×10×10 k-mesh for the density of states): 2.6 min on 16 vCPUs (Intel Xeon).", "r²SCAN+SOC single point with band energies (8 atoms, 5×5×5 k-mesh, bands at 10 k-points): 56 s on 16 vCPUs (Intel Xeon).", "r²SCAN+SOC single point with band energies, 2 runs (8 atoms, 12 k-points, bands at 3 k-points): 39 to 55 s each on 4 vCPUs (Intel Xeon).", "The learned potential PET-MAD, first guess at the structure, which DFT may not use (8 atoms): 13 s on 4 vCPUs (AMD EPYC).", "r²SCAN single point, 7 runs (8 atoms): from 7 s (75 k-points, light settings) to 11 s (245 k-points) on 4 vCPUs (AMD EPYC), summing to 61 s.", "r²SCAN relaxation (8 atoms, 147 k-points, 4 steps): 10 s on 4 vCPUs (AMD EPYC).", "r²SCAN relaxation (96 atoms, 2×2×2 k-mesh, 4 steps): 2.0 min on 16 vCPUs (AMD EPYC).", "r²SCAN single point with band energies, 2 runs (8 atoms, 147 k-points): 10 s (bands at 3 k-points) and 23 s (bands at 90 k-points) on 4 vCPUs (AMD EPYC).", "The learned potential PET-MAD, relaxations of the shaken end members, with the choice of their supercell (96 atoms): 37 s on 4 vCPUs (Intel Xeon).", "HSE06 single point with band energies, 2 runs (8 atoms, bands at 3 k-points): 98 s (75 k-points) and 1.7 min (5×5×5 k-mesh) on 4 vCPUs (Intel Xeon).", "HSE06 single point with band energies, 2 runs (8 atoms, 12 k-points, bands at 3 k-points): 37 to 51 s each on 16 vCPUs (Intel Xeon).", "icet and the learned potential PET-MAD, search for a special quasirandom structure, and its relaxation to start DFT from (96 atoms): 35 s on 4 vCPUs (Intel Xeon).", "HSE06 single point with unfolded bands (96 atoms, 1 k-point, bands at 1 k-point): 19 min on 32 vCPUs (AMD EPYC).", "HSE06 single point with unfolded bands (96 atoms, 1 k-point, bands at 1 k-point): 37 min on 60 vCPUs (Intel Xeon).", "Together these used 50 vCPU-hours.", "Of these, the runs added for a random alloy's supercell (methods run: r²SCAN, a learned potential, HSE06, r²SCAN+SOC) used 49 vCPU-hours.", "A calculation may also rest on runs that weren't added for it.", "Its runs, timed or not, include those on its pure end members."]}}